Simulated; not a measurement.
{"formula": "Zr2O3", "space_group": "Pnma", "property": "band gap under pressure", "method": {"name": "r²SCAN, from cells of slightly less and more volume with the shape and atoms relaxed, at 0 K", "program": "dft", "known_error": "In our tests of r²SCAN on nine mostly stiff crystals without moments, the gap's dE/d ln V was on average 1.0 eV from the measured one and its dE/dP 7 meV per GPa, though a soft crystal's error per GPa can be many times that."}, "caution": "Some of these results are doubtful; see the notes after them.", "structure": {"cell": {"a": 8.327, "b": 3.063, "c": 8.753}, "sites": [["Zr", "4c", 0.0284, 0.25, 0.1834], ["Zr", "4c", 0.195, 0.25, 0.521], ["O", "4c", 0.1265, 0.25, 0.9481], ["O", "4c", 0.296, 0.25, 0.192], ["O", "4c", 0.4412, 0.25, 0.8795]], "relaxed_in": "r²SCAN", "starting_structure": "a guess, made by putting other elements into another crystal's structure, and relaxing or resizing it with learned potentials"}, "values": {"gap_slope_with_pressure_meV_per_GPa": -1.4, "gap_slope_with_log_volume_eV": 0.32, "least_direct_gap_slope_with_log_volume_eV": -0.16, "hydrostatic_bulk_modulus_GPa": 224}, "ground_state": {"method": "r²SCAN", "program": "dft", "energy_above_hull_meV_per_atom": 49, "band_gap_eV": 0.32, "magnetic_order": "none"}, "notes_on_the_results": {"notes": ["With 1% less and more volume (steps of 0.01 in ln V), and the shape and atoms relaxed, the pressure changes by +2.29 and −2.19 GPa, which is a bulk modulus of 224 GPa. Each 1% of volume changes a by 0.27%, b by 0.27% and c by 0.46%.", "The r²SCAN gap changes by −3 meV when squeezed and by +3 meV when stretched, so dE/d ln V is 0.32 eV and dE/dP is −1.4 meV per GPa.", "The least direct gap changes by +2 meV when squeezed and by −2 meV when stretched, so its dE/d ln V is −0.16 eV and its dE/dP is 0.7 meV per GPa.", "A slope of under 1 eV in the volume is within the method's error, so even its sign is unsure.", "The remaining notes are on the crystal's structure and ground state.", "In r²SCAN, a gap as narrow as this crystal's is often half the real one, or less."]}, "run_times": {"this_property": ["r²SCAN relaxation in a fixed cell, 6 runs (20 atoms, 162 k-points): from 11 s (1 step) to 22 s (5 steps) on 16 vCPUs (AMD EPYC), summing to 97 s.", "r²SCAN single point with band energies, 3 runs (20 atoms, 96 k-points, bands at 58 k-points): 6 to 12 s each on 16 vCPUs (AMD EPYC), summing to 28 s.", "Together these used 33 vCPU-minutes."]}}